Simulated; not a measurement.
{"property": "XPS core-level shifts at a defect", "host": "α-Al₂O₃", "formula": "Al2O3", "space_group": "R-3c", "defect": "an interstitial O", "symbol": "O_i(0)", "charge": 0, "series": ["Core-level shifts of the host's atoms around native defects in α-Al₂O₃"], "method": "Every value is calculated by DFT, and not measured, in the plane-wave PAW program VASP 6.6.1. The cell has 190 sites, on a lattice from r²SCAN in our DFT code, with one mean-value k-point, a cutoff of 410 eV and the PAW files Al_GW and O. The start is the lowest state of this charge in an earlier search of many sites, shapes and spins, in r²SCAN and HSE06. Its relaxation is in the meta-GGA r²SCAN, as a closed shell. That state's bonds, charges and core levels are used to choose at most three atoms, within 5.5 Å of the defect. On that structure, r²SCAN, the screened hybrid HSE06 and the GGA PBEsol give each one's binding energy as the difference of two total energies (ΔSCF), without and with a whole core hole. Its electron leaves the cell, the valence electrons relax, and the atoms and the other core electrons are held. The hole has no spin, and there is no spin–orbit coupling. Such an energy holds a constant of the PAW file, so only its shift is given, from a reference in the same supercell. Our own code aligns each cell with the perfect one by its far atoms' core levels, and takes out the potential of a charged defect's images, as Kumagai and Oba's point charges (Phys. Rev. B 89, 195205) in the crystal's calculated static permittivity. Bader charges are from critic2, with the smooth valence density summed in the whole density's basins, so they can differ from all-electron ones. The warm-ups start from neutral atoms' density, which in a charged cell draws a harmless warning from VASP's mixer (BRMIX).", "definitions": "A positive shift is to a higher binding energy. It's that between two peaks of one sample, with one Fermi level, in the limit of few defects. A defect that moves the Fermi level also moves all the peaks together, which isn't counted. A charged defect's own potential is counted, with no screening by free carriers or by a nearby defect of the other sign. The initial-state part is from the Kohn–Sham core level in the ground state, and the screening part is the rest, which is negative where the electrons screen the hole better than at the reference. The final state is the one that an SCF with a closed shell reached, and there are no satellites, widths or intensities. Few atoms lie beside a dilute defect, so a shift doesn't show that its peak could be seen. A small v is a vacancy.", "lab_check": "This method missed its lab check, whose mark was a mean miss of 25%. On 36 shifts of a host's atom with one or two known bonds changed, r²SCAN's mean miss was 0.63 eV, or 56% of the measured shifts' mean size (59% in HSE06 and 52% in PBEsol). Of the 34 that were measured at 0.3 eV or more, it gave 33 the right sign and 1 almost no shift, but it gave the smaller shift of Si–H in silicon the wrong sign. All are lines of O, C, Si, Ge or As, so no metal's line was checked, and none was measured at a lone defect in a bulk crystal. They are of the same bond at a surface, at an interface or in a film, where its strain, screening and charge differ. Our shift was too large in 13 of the 14 where our defect was charged (mostly O–H), and too small in 15 of the 22 where it was neutral. On 6 shifts between two forms of a guest, mostly in heavily doped or implanted samples, r²SCAN's mean miss was 2.55 eV (89%), with every sign right. Most of that miss is from two shifts in SiO₂ between forms of opposite charge, which it made about 2.5 times too large.", "known_error": "In our tests in r²SCAN, a cell about twice as large moved 35 shifts at 16 charged defects by a mean 0.02 eV (1.5% of their mean size) and at most 0.08, and 12 shifts at 6 neutral ones by a mean 0.04 eV (6%) and at most 0.15, at a deep defect in silicon. A cutoff of 600 eV with harder PAW files for the light elements moved 20 shifts by a mean 0.01 eV (0.7%). Like atoms' core levels in the perfect cells differ by up to 0.04 eV, and mostly by under 0.01, so a shift of under 0.1 eV means little. Searching 61 defects again, with three times the random moves, found a lower state at 7 of their 183 stable charges (4%).", "notes": ["In our tests on a few gas molecules, the frozen core of this PAW file for Al put two Al 2p shifts a mean 0.15 eV (12%) off all-electron ΔSCF's in PySCF."], "lines": [{"line": "O 1s", "atom": "O1", "which": "part of the defect itself, on no site of O's own or sharing one", "neighbours_in_r²SCAN": "1 O at 1.47 Å and 2 Al at 1.84 to 1.92 Å", "Bader_charge_in_r²SCAN_e": -0.89, "against": "the line of O in the perfect crystal", "shift_eV": {"r²SCAN": 1.42, "HSE06": 1.6, "PBEsol": 1.36}, "agreement_between_methods": "The three methods agree on the sign. They span 0.24 eV, or 16% of their mean size.", "parts_in_r²SCAN_eV": {"initial_state": 1.66, "screening": -0.24}, "alignment_and_images_included_in_r²SCAN_eV": 0.06, "reference_sites_in_r²SCAN": [{"neighbours": "4 Al at 1.86 to 1.97 Å", "Bader_charge_e": -1.67}]}, {"line": "Al 2p", "atom": "Al6", "which": "of the Al at and around the defect, the one with the largest initial-state shift, which is on or near a site of its own, 2.3 Å from the nearest part of the defect", "neighbours_in_r²SCAN": "7 O at 1.85 to 2.26 Å", "Bader_charge_in_r²SCAN_e": 2.52, "against": "the line of Al in the perfect crystal", "shift_eV": {"r²SCAN": 0.2, "HSE06": 0.21, "PBEsol": 0.16}, "agreement_between_methods": "The three methods agree on the sign. They span 0.05 eV, or 26% of their mean size.", "parts_in_r²SCAN_eV": {"initial_state": 0.21, "screening": -0.01}, "alignment_and_images_included_in_r²SCAN_eV": 0.06, "reference_sites_in_r²SCAN": [{"neighbours": "6 O at 1.86 to 1.97 Å", "Bader_charge_e": 2.51}]}, {"line": "O 1s", "atom": "O17", "which": "of the O at and around the defect, the one with the largest negative initial-state shift, which is on or near a site of its own, 3.2 Å from the nearest part of the defect", "neighbours_in_r²SCAN": "4 Al at 1.84 to 2.05 Å", "Bader_charge_in_r²SCAN_e": -1.67, "against": "the line of O in the perfect crystal", "shift_eV": {"r²SCAN": -0.19, "HSE06": -0.18, "PBEsol": -0.18}, "agreement_between_methods": "The three methods agree on the sign. They span 0.01 eV, or 5% of their mean size.", "parts_in_r²SCAN_eV": {"initial_state": -0.15, "screening": -0.04}, "alignment_and_images_included_in_r²SCAN_eV": 0.06, "reference_sites_in_r²SCAN": [{"neighbours": "4 Al at 1.86 to 1.97 Å", "Bader_charge_e": -1.67}]}], "structure_in_r²SCAN": {"shape": "One O lies 0.74 Å from a 4-fold site of O, with 1 O at 1.47 Å and 2 Al at 1.84 to 1.92 Å.", "largest_force_eV_per_Å": 0.02, "triplet_above_the_closed_shell_at_this_structure_and_k_point_eV": 4.69, "nearest_and_most_shifted_atoms": {"columns": "atom, x, y and z (Å from the defect's middle), Bader charge (e), and initial-state shift (eV; Al 2p and O 1s) from its own site in the perfect crystal, or for one of the defect's own atoms from its reference", "rows": ["O1 0.000 0.000 0.000 -0.89 +1.66", "O2 0.003 1.121 0.945 -0.89 +1.65", "Al3 -0.856 -0.938 1.338 +2.52 +0.21", "Al4 1.605 0.506 -0.920 +2.51 +0.18", "O5 0.886 -0.982 -1.790 -1.65 -0.04", "Al6 -0.855 2.058 -0.394 +2.52 +0.21", "O7 2.300 -0.696 0.467 -1.67 +0.04", "O8 -0.077 -2.400 0.484 -1.67 -0.08", "O9 -1.588 0.708 -1.752 -1.67 -0.15", "Al10 1.606 0.614 1.866 +2.51 +0.18", "O11 0.635 1.923 -1.660 -1.67 +0.19", "O12 -2.490 -0.718 0.493 -1.67 +0.00", "Al13 1.573 -2.212 -0.377 +2.51 +0.14", "Al14 -0.815 -0.810 -2.546 +2.51 +0.10", "O15 0.636 -0.804 2.605 -1.67 +0.19", "O16 2.300 1.815 0.479 -1.67 +0.04", "O17 -1.587 0.413 2.696 -1.67 -0.15"]}, "primitive_cell_Å": ["-4.7596 0.0000 0.0000", "2.3798 -4.1219 0.0000", "-2.3798 1.3740 4.3321"], "supercell_matrix": [[-2, -3, -1], [0, 2, -1], [3, 0, -1]], "nearest_image_Å": 12.7}, "run_times": ["r²SCAN relaxation in VASP, with core levels and a triplet's single point (191 atoms): 757 s on 16 vCPUs (AMD EPYC).", "r²SCAN relaxation of the perfect cell in VASP, with core levels and Bader charges (190 atoms): 284 s on 16 vCPUs (AMD EPYC).", "r²SCAN single point in VASP, and its Bader charges in critic2, 2 runs (190 to 191 atoms): 204 to 226 s each on 16 vCPUs (AMD EPYC).", "r²SCAN single points without a core hole and with each, in VASP, from a semilocal warm-up, 3 runs (190 to 191 atoms): 305 to 1,516 s each on 16 vCPUs (AMD EPYC).", "HSE06 single point without a core hole, in VASP, from a semilocal warm-up, 2 runs (190 to 191 atoms): 979 to 1,087 s each on 16 vCPUs (AMD EPYC).", "HSE06 single point with a core hole, in VASP, from a semilocal warm-up, 5 runs (190 to 191 atoms): 1,034 to 1,394 s each on 16 vCPUs (AMD EPYC, Intel Xeon).", "PBEsol single points without a core hole and with each, in VASP, from a semilocal warm-up, 3 runs (190 to 191 atoms): 177 to 507 s each on 16 vCPUs (AMD EPYC).", "PBEsol single point without a core hole, in VASP, from a semilocal warm-up (190 atoms): 63 s on 16 vCPUs (Intel Xeon)."]}